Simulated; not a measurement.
{"formula": "PbS2", "space_group": "Pa-3", "property": "lattice thermal conductivity", "of": {"temperature_K": 300}, "method": {"name": "harmonic phonons by finite displacements in r²SCAN+rVV10", "program": "Our DFT code for the forces and phonopy 4.13 for the interpolation, with our own scripts for the force constants and sums", "known_error": "In our tests of r²SCAN, 11 of 136 crystals with a measured structure had an imaginary mode, and in 7 crystals whose lowest mode was at 20i to 73i cm⁻¹, VASP's lay within 9 cm⁻¹ of it."}, "notes": ["The vibrations are calculated without spin–orbit coupling, which can shift them with such heavy atoms.", "The remaining notes are on the crystal's structure and ground state.", "Without spin–orbit coupling, the gap in r²SCAN+rVV10 of a compound of Pb, Bi or Po can be far wider than the real one, as it is in PbTe and Bi₂Te₃.", "With spin–orbit coupling a gap in r²SCAN+rVV10 is usually too narrow, so it needn't be nearer the real one than the gap without."], "caution": "Some of these results are doubtful; see the notes after them.", "structure": {"cell": {"a": 6.885}, "sites": [["Pb", "4a", 0, 0, 0], ["S", "8c", 0.4128, 0.4128, 0.4128]], "relaxed_in": "r²SCAN+rVV10", "starting_structure": "a calculated one from the Open Quantum Materials Database"}, "values": {"conductivity_W_per_m_K": null}, "ground_state": {"method": "r²SCAN+rVV10", "program": "our DFT code", "energy_above_hull_meV_per_atom": 73, "magnetic_order": "none"}, "notes_on_the_results": {"notes": ["No conductivity was calculated, since the Boltzmann equation needs every phonon to be real.", "There are imaginary modes at 3 of the 4 wavevectors that were calculated. The lowest calculated mode is 17i cm⁻¹ at Γ. It has 85% of its kinetic energy on S and 15% on Pb. S moves furthest. So the crystal would probably distort at 0 K, unless zero-point motion prevents it. Heat can make such a structure stable, which harmonic phonons can't show.", "The remaining notes are on the crystal's structure and ground state.", "Another structure of this formula, one from the Materials Project in space group I4/mcm, lies 46 meV per atom below the crystal."]}, "run_times": {"this_property": ["Our DFT code, r²SCAN+rVV10 single point (12 atoms, 6×6×6 k-mesh): 17 s on 4 vCPUs (AMD EPYC).", "Our DFT code, r²SCAN+rVV10 single point, 16 runs: from 18 s (12 atoms, 6×6×6 k-mesh) to 65 s (24 atoms, 108 k-points) on 16 vCPUs (AMD EPYC), summing to 11 min.", "Our DFT code, r²SCAN DFPT permittivity and Born charges with their ground state (12 atoms, 5×5×5 k-mesh, further k-points of its own for the field's response): 23 s on 16 vCPUs (AMD EPYC).", "phonopy, phonon spectrum and thermal properties from given force constants (12 atoms): 2 s on 4 vCPUs (Intel Xeon).", "phonopy, phonon density of states from given force constants (12 atoms): 1 s on 4 vCPUs (Intel Xeon).", "Together these used 3.0 vCPU-hours."]}}